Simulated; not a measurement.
{"formula": "BaMn2As2", "space_group": "I4/mmm", "property": "sound speeds, the Debye temperature, and rough estimates of the thermal conductivity", "method": {"name": "Christoffel's equation for sound, starting from the crystal as relaxed in BLYP", "program": "dft", "run_in": "BLYP", "by_quantity": ["Debye temperature, longitudinal speed of sound, transverse speed of sound: BLYP, from the elastic constants"], "in_general": "The elastic constants, from strained cells in the ground state's own method, give the speeds and the Debye temperature. Cahill's model gives the conductivity of a glass, and Slack's formula a rough one for the crystal, with no scattering calculated and the anharmonicity guessed from Poisson's ratio. In our test on 51 measured crystals, with r²SCAN's elastic constants, Slack's was typically off by a factor of 2.6, either way. The ground state's own program gives the stresses. Our own scripts fit the elastic constants to them, and apply the published formulas."}, "values": {"longitudinal_sound_speed_of_a_polycrystal_in_km/s": 3.65, "shear_sound_speed_of_a_polycrystal_in_km/s": 2.04, "Debye_mean_of_the_sound_speeds_in_km/s": 2.24, "highest_sound_speed_in_any_direction_in_km/s": 4.16, "lowest_sound_speed_in_any_direction_in_km/s": 1.72, "acoustic_impedance_of_a_polycrystal_in_MRayl": 20.0, "Debye_temperature_from_the_elastic_constants_in_K": 231, "least_lattice_thermal_conductivity_at_300_K_by_Cahill's_model_in_W/(m_K)": 0.5, "lattice_thermal_conductivity_at_300_K_by_Slack's_formula_in_W/(m_K)": 4.0}, "structure": {"cell": {"a": 4.185, "c": 13.716}, "sites": [["Ba", "2a", 0, 0, 0], ["Mn", "4d", 0, 0.5, 0.25], ["As", "4e", 0, 0, 0.356]], "relaxed_in": "BLYP", "starting_structure": "a calculated one from the Materials Project"}, "notes_on_the_results": {"notes": ["Sound, from the elastic constants by the DFT code's BLYP: in a polycrystal 3.65 km/s lengthwise and 2.04 in shear, from a bulk modulus of 42.4 GPa, a shear modulus of 22.9 GPa and a density of 5.49 g/cm³. Its acoustic impedance is 20.0 MRayl.", "The three waves' speeds in km/s are 4.16, 2.06 and 1.72 along a; 3.56, 1.72 and 1.72 along c. Over all directions they range from 1.72 to 4.16.", "Debye temperature: 231 K, from a mean speed of 2.24 km/s, which is over the single crystal's directions and weights the slowest waves most.", "Cahill's model gives 0.50 W/(m K) at 300 K for the conductivity that its lattice would have as a glass, which is roughly the least that it could have.", "Slack's formula gives 4 W/(m K) at 300 K, for 5 atoms in the primitive cell and a Grüneisen parameter of 1.61, which is only guessed from Poisson's ratio, 0.27. No scattering of phonons was calculated."]}, "run_times": {"this_calculation": ["BLYP relaxation in a fixed cell for the elastic constants, 5 runs (5 atoms, 16×16×16 k-mesh, spin-polarised): from 65 s (1 step) to 5.7 min (4 steps) on 16 vCPUs, summing to 17 min."]}}